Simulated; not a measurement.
{"material": "Re₂P on 6H-SiC(0001)", "family": "contacts to silicon carbide", "design": {"semiconductor": "6H-SiC", "face": "(0001)", "contact": "Re2P"}, "name": "Re₂P on 6H-SiC(0001)", "semiconductor": "6H-SiC", "semiconductor_face": "(0001)", "contact": "Re2P", "contact_structure": "relaxed from COD 9009204", "contact_space_group": "Pnma", "spin": "none, so any magnetic order is left out", "terminating_element": null, "segregated_element": null, "method": "Periodic cells of alternating semiconductor and contact, each with two interfaces and its own orientation of the contact, which takes the strain. The learned potential PET-MAD chose each cell's endings and arrangement. Our DFT code then relaxed all but the semiconductor's middle in r²SCAN (PAW, 480 eV). A barrier joins r²SCAN's Fermi level to the bulk's HSE06 band edges through the electrostatic potential in that middle, with spin–orbit coupling in the valence edge. It is the named face's, and the interface energy is the mean of that face's and the opposite one's. The interface energy is against the bulk semiconductor and the strained contact, whose strain energy is the learned potential's, at the chemical potentials given, which are in the middle of any range that is left free, and against the pure element for any added atoms. That with no reservoir has each cell at the potentials that favour it least, of those that the two crystals allow. A relaxation has settled once its forces are under 0.12 eV/Å and the next step promises under 0.03 eV, or once they are under 0.35 eV/Å and two steps have gained under 0.03 eV.", "check_against_measurements": {"summary": "This method failed its comparison with measurements on such contacts. Against 8 published barriers of cleanly laid or reacted contacts on bare 6H-SiC, it was 0.39 eV off (root mean square), and 0.18 eV too high on average. Seven more, on oxygen-covered 3C-SiC, were 0.71 eV too low. Over all 15, the difference between two contacts was 0.51 eV off, which is worse than the 0.41 eV of predicting none, and had the right sign in only 12 of 23 pairs that differ by 0.2 eV or more. Most compounds, and interface energies, are unchecked. The calculated gaps are 0.11 to 0.14 eV under the measured ones in Hara's thesis (Kyoto University). So these values are this method's, and aren't known to be a real contact's.", "properties": {}}, "notes": ["with one cell, the barrier is that of the arrangement found, and another search could give a different one", "on this polar face the barrier is rough, as the potential's slope in the semiconductor's middle is followed in a straight line to the face", "every interface is clean and at 0 K; the search lets the outer 3 to 4 Å of each crystal mix, which for a reactive metal can take up most or all of the contact, as that may be only 11 Å thick", "the search is short and can miss the lowest arrangement, and the barriers have no image lowering or band bending", "the k-mesh is shifted to leave out the zone's centre, so states at a band's very edge aren't sampled; a negative barrier means that the Fermi level lies in the band, and its size is rough", "VASP supplied the band edges' small steps from the k-mesh to the true extrema, and the spin–orbit shift", "the search could add or remove outer atoms, so the element that meets the contact needn't be the one that usually ends this face"], "electron_barrier_eV": 1.06, "hole_barrier_eV": 1.85, "hse06_band_gap_eV": 2.91, "interface_energy_J_per_m2": 1.9, "interface_energy_with_no_reservoir_J_per_m2": 2.47, "values_are": "means over the cells", "cells_without_a_result": 0, "barrier_standard_error_eV": 0.27, "barrier_standard_error_is": "from the 0.27 eV by which such a contact's cells usually scatter", "chemical_potentials_against_the_elements_eV": {"Si": -0.36, "C": -0.36, "Re": -0.23, "P": -0.46}, "cells": [{"contact_face": "(001)", "contact_strains_percent": [4.5, -3.6], "area_angstrom2": 32.8, "formula": "C36P15Re26Si40", "electron_barrier_eV": 1.06, "hole_barrier_eV": 1.85, "interface_energy_J_per_m2": 1.9, "rough_electron_barrier_at_the_opposite_face_eV": 1.38, "k_mesh": [6, 6, 1], "largest_force_eV_per_angstrom": 0.046, "relaxation_settled": true, "thickest_mixed_layer_angstrom": 0.0, "contact_atoms": 41, "contact_atoms_over_3.6_angstrom_from_the_semiconductors": 30, "structure_from_the_learned_potential": {"lattice_angstrom": [[6.153, 0.0, 0.0], [-3.077, 5.329, 0.0], [-1.543, -1.812, 42.407]], "species": ["P", "P", "Re", "Re", "Re", "Re", "P", "P", "Re", "Re", "Si", "Si", "Si", "Si", "C", "C", "C", "C", "Si", "Si", "Si", "Si", "C", "C", "C", "C", "Si", "Si", "Si", "Si", "C", "C", "C", "C", "Si", "Si", "Si", "Si", "C", "C", "C", "C", "Si", "Si", "Si", "Si", "C", "C", "C", "C", "Si", "Si", "Si", "Si", "C", "C", "C", "C", "Si", "Si", "Si", "Si", "C", "C", "C", "C", "Si", "Si", "Si", "Si", "C", "C", "C", "C", "Si", "Si", "Si", "Si", "C", "C", "C", "C", "Si", "Si", "Si", "Si", "P", "P", "P", "Re", "Re", "Re", "Re", "P", "P", "Re", "Re", "Re", "Re", "P", "P", "Re", "Re", "Re", "Re", "P", "P", "Re", "Re", "Re", "Re", "P", "P", "Re", "Re", "Re", "Re"], "cartesian_positions_angstrom": [[1.54, 5.281, -17.017], [-1.537, 5.28, -17.017], [1.541, 2.257, -16.66], [4.617, 2.257, -16.659], [0.002, 4.045, -15.414], [3.078, 4.045, -15.414], [3.079, 1.075, -14.968], [0.002, 1.075, -14.968], [4.617, 2.486, -13.851], [1.54, 2.486, -13.851], [0.002, 3.853, -12.298], [3.079, 3.853, -12.298], [4.613, 0.632, -12.227], [1.536, 0.632, -12.226], [3.076, 3.559, -10.4], [-0.001, 3.559, -10.4], [1.538, 0.881, -10.364], [4.614, 0.881, -10.364], [-0.001, 1.784, -9.786], [3.076, 1.784, -9.786], [-1.539, 4.432, -9.744], [1.538, 4.432, -9.744], [-0.001, 1.779, -7.883], [3.075, 1.779, -7.882], [-1.54, 4.436, -7.862], [1.537, 4.436, -7.862], [-0.002, 0.002, -7.238], [1.537, 2.661, -7.237], [3.075, 0.002, -7.238], [-1.54, 2.66, -7.238], [-0.001, 0.002, -5.345], [4.614, 2.663, -5.344], [3.075, 0.002, -5.345], [1.537, 2.663, -5.344], [1.538, 4.441, -4.72], [3.076, 1.777, -4.718], [-1.539, 4.441, -4.72], [-0.001, 1.776, -4.718], [1.538, 4.441, -2.831], [3.077, 1.776, -2.831], [-1.538, 4.441, -2.831], [0.0, 1.776, -2.831], [0.0, 3.553, -2.204], [1.538, 0.888, -2.204], [3.077, 3.553, -2.204], [4.615, 0.888, -2.204], [0.0, 3.553, -0.317], [1.538, 0.888, -0.317], [3.077, 3.553, -0.317], [4.615, 0.888, -0.317], [0.0, 0.0, 0.314], [4.615, 2.664, 0.314], [3.077, 0.0, 0.314], [1.538, 2.664, 0.314], [0.0, 0.0, 2.206], [4.615, 2.664, 2.206], [3.077, 0.0, 2.206], [1.538, 2.664, 2.206], [0.0, 3.553, 2.831], [1.538, 0.888, 2.831], [3.077, 3.553, 2.831], [4.615, 0.888, 2.831], [-0.0, 3.553, 4.722], [1.539, 0.891, 4.724], [3.077, 3.553, 4.72], [4.614, 0.892, 4.724], [1.539, 4.442, 5.339], [3.076, 1.779, 5.352], [-1.54, 4.442, 5.34], [-0.0, 1.778, 5.35], [1.542, 4.442, 7.227], [-1.542, 4.442, 7.228], [-0.0, 1.776, 7.251], [3.076, 1.778, 7.257], [0.0, 5.311, 7.857], [-1.534, 2.682, 7.864], [1.533, 2.682, 7.864], [3.076, 5.318, 7.873], [-0.001, 5.297, 9.73], [3.076, 5.317, 9.772], [-1.529, 2.696, 9.783], [1.528, 2.697, 9.784], [3.077, 1.772, 10.248], [0.0, 1.773, 10.314], [1.536, 4.476, 10.51], [-1.537, 4.474, 10.509], [3.079, 1.137, 12.373], [3.077, 3.46, 12.446], [-0.001, 1.43, 12.53], [-1.522, 4.981, 13.194], [1.521, 4.979, 13.192], [1.608, 2.213, 14.146], [4.543, 2.215, 14.147], [-0.0, 3.769, 14.706], [3.074, 3.475, 15.494], [-0.0, 0.492, 15.59], [3.075, 0.495, 15.645], [1.516, 2.258, 16.966], [4.63, 2.257, 16.967], [-1.509, 4.571, 17.261], [1.5, 4.572, 17.26], [-0.003, 0.52, 18.408], [3.073, 0.571, 18.422], [-0.002, 3.216, 19.185], [3.076, 3.222, 19.21], [1.531, 1.907, 20.311], [4.618, 1.907, 20.311], [-1.537, 4.937, 20.686], [1.534, 4.937, 20.686], [-0.001, 3.106, 21.987], [3.075, 3.109, 21.991], [-0.002, 0.809, 22.362], [3.075, 0.811, 22.364], [-1.54, 4.827, 23.477], [1.537, 4.827, 23.477], [1.536, 2.164, 24.236], [4.612, 2.164, 24.236]]}, "structure_relaxed_in_r2scan": {"lattice_angstrom": [[6.153, 0.0, 0.0], [-3.077, 5.329, 0.0], [-1.546, -1.758, 42.351]], "species": ["P", "P", "Re", "Re", "Re", "Re", "P", "P", "Re", "Re", "Si", "Si", "Si", "Si", "C", "C", "C", "C", "Si", "Si", "Si", "Si", "C", "C", "C", "C", "Si", "Si", "Si", "Si", "C", "C", "C", "C", "Si", "Si", "Si", "Si", "C", "C", "C", "C", "Si", "Si", "Si", "Si", "C", "C", "C", "C", "Si", "Si", "Si", "Si", "C", "C", "C", "C", "Si", "Si", "Si", "Si", "C", "C", "C", "C", "Si", "Si", "Si", "Si", "C", "C", "C", "C", "Si", "Si", "Si", "Si", "C", "C", "C", "C", "Si", "Si", "Si", "Si", "P", "P", "P", "Re", "Re", "Re", "Re", "P", "P", "Re", "Re", "Re", "Re", "P", "P", "Re", "Re", "Re", "Re", "P", "P", "Re", "Re", "Re", "Re", "P", "P", "Re", "Re", "Re", "Re"], "cartesian_positions_angstrom": [[1.543, 5.259, -16.985], [-1.534, 5.26, -16.982], [1.542, 2.246, -16.648], [4.621, 2.244, -16.646], [0.004, 4.031, -15.421], [3.081, 4.03, -15.421], [3.082, 1.078, -14.985], [0.004, 1.077, -14.985], [4.619, 2.488, -13.852], [1.542, 2.487, -13.853], [0.004, 3.85, -12.309], [3.081, 3.849, -12.309], [4.61, 0.663, -12.221], [1.532, 0.663, -12.221], [3.077, 3.572, -10.4], [0.0, 3.572, -10.4], [1.537, 0.877, -10.362], [4.614, 0.878, -10.362], [-0.001, 1.792, -9.788], [3.075, 1.792, -9.788], [-1.539, 4.435, -9.734], [1.538, 4.435, -9.734], [-0.001, 1.781, -7.884], [3.076, 1.781, -7.884], [-1.538, 4.438, -7.855], [1.538, 4.438, -7.855], [-0.0, 0.005, -7.239], [1.538, 2.662, -7.239], [3.076, 0.005, -7.239], [-1.539, 2.662, -7.239], [-0.0, 0.002, -5.345], [4.615, 2.663, -5.344], [3.076, 0.002, -5.344], [1.538, 2.663, -5.344], [1.538, 4.441, -4.721], [3.076, 1.777, -4.719], [-1.539, 4.441, -4.721], [-0.0, 1.776, -4.719], [1.538, 4.441, -2.831], [3.077, 1.776, -2.831], [-1.538, 4.441, -2.831], [0.0, 1.776, -2.831], [0.0, 3.553, -2.204], [1.538, 0.888, -2.204], [3.077, 3.553, -2.204], [4.615, 0.888, -2.204], [0.0, 3.553, -0.317], [1.538, 0.888, -0.317], [3.077, 3.553, -0.317], [4.615, 0.888, -0.317], [0.0, 0.0, 0.314], [4.615, 2.664, 0.314], [3.077, 0.0, 0.314], [1.538, 2.664, 0.314], [0.0, 0.0, 2.206], [4.615, 2.664, 2.206], [3.077, 0.0, 2.206], [1.538, 2.664, 2.206], [0.0, 3.553, 2.831], [1.538, 0.888, 2.831], [3.077, 3.553, 2.831], [4.615, 0.888, 2.831], [-0.0, 3.543, 4.721], [1.539, 0.881, 4.724], [3.076, 3.544, 4.718], [4.615, 0.881, 4.724], [1.539, 4.431, 5.343], [3.077, 1.769, 5.353], [-1.54, 4.431, 5.343], [-0.0, 1.766, 5.352], [1.539, 4.423, 7.228], [-1.54, 4.423, 7.228], [-0.0, 1.757, 7.249], [3.076, 1.761, 7.252], [-0.0, 5.296, 7.866], [-1.535, 2.659, 7.87], [1.534, 2.659, 7.87], [3.076, 5.296, 7.874], [-0.001, 5.29, 9.735], [3.076, 5.289, 9.766], [-1.527, 2.663, 9.786], [1.526, 2.663, 9.787], [3.076, 1.754, 10.298], [-0.0, 1.741, 10.305], [1.534, 4.448, 10.505], [-1.536, 4.448, 10.505], [3.076, 1.069, 12.415], [3.081, 3.44, 12.351], [-0.001, 1.4, 12.522], [-1.559, 4.969, 13.248], [1.558, 4.965, 13.245], [1.593, 2.207, 14.154], [4.557, 2.205, 14.15], [-0.002, 3.768, 14.742], [3.077, 3.498, 15.439], [-0.0, 0.506, 15.592], [3.073, 0.506, 15.601], [1.532, 2.319, 16.95], [4.619, 2.319, 16.951], [-1.515, 4.627, 17.27], [1.514, 4.628, 17.272], [0.002, 0.599, 18.405], [3.076, 0.64, 18.395], [0.001, 3.288, 19.133], [3.079, 3.291, 19.165], [1.531, 1.98, 20.287], [4.623, 1.979, 20.288], [-1.535, 5.001, 20.655], [1.535, 5.002, 20.655], [-0.001, 3.154, 21.958], [3.076, 3.161, 21.96], [-0.006, 0.849, 22.317], [3.071, 0.853, 22.312], [-1.542, 4.87, 23.448], [1.529, 4.87, 23.449], [1.537, 2.213, 24.181], [4.609, 2.213, 24.182]]}}], "notes_on_the_results": {"notes": ["the search could add or remove atoms at the chemical potentials given, as if from a reservoir, and the interface energy includes what that gained; had the two crystals been their only source, with pure elements left over, the same cells would give 2.47 J/m², or less if those elements reacted in turn"]}, "run_times": ["structure search with the learned potential PET-MAD (117 atoms): 571 s on 16 vCPUs (Intel Xeon).", "r²SCAN relaxation in our DFT code (117 atoms): 237 s on 16 vCPUs (Intel Xeon).", "r²SCAN single point in our DFT code (117 atoms): 554 s on 16 vCPUs (Intel Xeon)."]}